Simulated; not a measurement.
{"formula": "Mn2PtS6", "space_group": "C2/m", "property": "altermagnetism and spin splitting", "method": {"name": "r²SCAN+rVV10", "program": "dft", "known_error": "Its classing of a given order agreed with a second analysis for all 137 antiferromagnets in our tests, so it is as sure as the calculated order and structure."}, "notes": ["These values belong to the calculated collinear order, which may well not be the real one, and another order would have others.", "The values leave out spin–orbit coupling.", "The remaining notes are on the crystal's structure and ground state.", "Without a U, the gap in r²SCAN+rVV10 of a compound with moments on an open d shell can be several times too narrow.", "r²SCAN+rVV10 can choose the wrong magnetic order, or give one to a crystal that really has none."], "values": {"is_altermagnet": false, "largest_spin_moment_within_a_sphere_μB": 3.02}, "structure": {"cell": {"a": 15.04, "b": 3.42, "c": 6.907, "beta": 104.62}, "sites": [["Mn", "4i", 0.3313, 0, 0.6645], ["Pt", "2a", 0, 0, 0], ["S", "4i", 0.1639, 0, 0.0993], ["S", "4i", 0.1709, 0, 0.5698], ["S", "4i", 0.4925, 0, 0.7578]], "relaxed_in": "r²SCAN+rVV10", "starting_structure": "a calculated one from the Alexandria database"}, "ground_state": {"method": "r²SCAN+rVV10", "program": "dft", "energy_above_hull_meV_per_atom": 20, "magnetic_order": "antiferromagnetic"}, "notes_on_the_results": {"notes": ["In the calculated order, spins are parallel out to 5.89 Å, and opposed in all of the Mn–Mn pairs at 5.95 Å and in all at 6.01 Å. The real crystal's pattern can be another.", "It isn't an altermagnet, since a translation takes one spin's atoms to the other's, which makes the two spins' bands the same at every k-point. None of the orders that were searched is one."]}}